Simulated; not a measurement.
{"formula": "BaLa2Zn6", "space_group": "P6/mmm", "property": "plasma frequency and Fermi velocity", "method": {"name": "r²SCAN", "program": "The DFT code and BoltzTraP2 26.3.1", "known_error": "In our tests on 28 metals, its plasma frequencies missed the measured ones by 13% in the median and were mostly too high, most of all in the magnets Fe and FeSn, at 1.7 and 2.6 times the measured."}, "notes": ["BoltzTraP2 interpolated the bands from 540 irreducible k-points. The sums over the Fermi surface are at 300 K, without spin–orbit coupling. The plasma frequency is Drude's, unscreened. All electrons are taken to have one mean free path λ, which isn't calculated. Correlations that make electrons heavier are left out."], "structure": {"cell": {"a": 8.069, "c": 3.857}, "sites": [["Ba", "1a", 0, 0, 0], ["La", "2c", "1/3", "2/3", 0], ["Zn", "6k", 0.3407, 0, 0.5]], "relaxed_in": "r²SCAN", "starting_structure": "a calculated one from the Alexandria database"}, "values": {"plasma_frequency_eV": 3.48, "rms_fermi_velocity_1e5_m_per_s": 3.49, "resistivity_times_mean_free_path_1e-16_ohm_m2": 16.1, "lowest_plasma_frequency_eV": 3.22, "highest_plasma_frequency_eV": 3.95, "resistivity_times_mean_free_path_along_best_axis_1e-16_ohm_m2": 12.1, "resistivity_times_mean_free_path_along_worst_axis_1e-16_ohm_m2": 19.2}, "ground_state": {"method": "r²SCAN", "program": "dft", "energy_above_hull_meV_per_atom": 62, "magnetic_order": "none"}, "notes_on_the_results": {"notes": ["The plasma frequency is 3.22 eV in the ab plane and 3.95 along c, with a root mean square of 3.48. On their own k-mesh, these sums have 0.92 states per eV and atom at the Fermi level.", "The resistivity times λ is 19.2 × 10⁻¹⁶ Ω m² in the ab plane and 12.1 along c, with a harmonic mean of 16.1."]}, "run_times": {"this_property": ["r²SCAN single point with band energies, 2 runs (9 atoms, 250 k-points): 14 s (bands at 49 k-points) and 21 s (bands at 90 k-points) on 4 vCPUs (AMD EPYC).", "r²SCAN single point with band energies, 5 runs (9 atoms, 250 k-points): from 10 s (bands at 247 k-points) to 17 s (bands at 540 k-points) on 16 vCPUs (AMD EPYC), summing to 68 s.", "BoltzTraP2, band interpolation and Boltzmann transport, 4 runs (9 atoms, 9 bands): from 4 s (90 irreducible k-points) to 8 s (247 irreducible k-points) on 4 vCPUs (Intel Xeon), summing to 24 s.", "Together these used 22 vCPU-minutes."]}}